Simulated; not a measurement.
{"formula": "CsErSe2", "space_group": "R-3m", "property": "band gap", "method": {"name": "HSE06, without phonons or spin–orbit coupling", "program": "our DFT code", "known_error": "In our tests on six semiconductors with 4f electrons in the core, HSE06's gap was narrower than the measured one, mostly an edge of absorption, by 0.35 eV on average and by up to 0.6."}, "notes": ["Real 4f levels can lie within the gap, and absorb light below it.", "Coordinates of k are in the reciprocal axes of the conventional cell.", "The remaining notes are on the crystal's structure and ground state.", "Er is calculated as trivalent, with its 4f electrons held in the core, so their moment and levels are left out. Its PAW file is pslibrary's, regenerated with an added f projector that was set by agreement with VASP."], "structure": {"cell": {"a": 4.166, "c": 24.907}, "sites": [["Cs", "3a", 0, 0, 0], ["Er", "3b", 0, 0, 0.5], ["Se", "6c", 0, 0, 0.2284]], "relaxed_in": "r²SCAN+rVV10", "starting_structure": "a calculated one, made by putting other elements into a structure from the Materials Project or the Crystallography Open Database and relaxing it with the learned potential PET-OMat"}, "values": {"band_gap_eV": 2.57, "gap_type": "indirect", "valence_top_at": "Γ", "conduction_bottom_at": "zone-boundary point k = (0, 0.5, 1)", "least_direct_gap_eV": 3.37, "least_direct_gap_at": "Γ"}, "ground_state": {"method": "r²SCAN+rVV10", "program": "our DFT code", "energy_above_hull_meV_per_atom": 0, "band_gap_eV": 2.1, "magnetic_order_without_4f_moments": "none"}, "run_times": {"this_property": ["Our DFT code, HSE06 single point with band energies (4 atoms, 100 k-points, bands at 1 k-point): 23 s on 16 vCPUs (Intel Xeon)."]}}